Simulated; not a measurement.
{"formula": "K2P", "space_group": "R-3m", "property": "Bader charges", "method": {"name": "r²SCAN+rVV10, with Bader's analysis of the density", "program": "our DFT code", "known_error": "In our tests on over 100 crystals, our DFT code's and VASP's mean charges of an element differed by 0.01 e in the median, and by about 0.3 e at most, in perchlorates, where our DFT code's match a calculation with all the electrons."}, "notes": ["A Bader charge is not an oxidation state: in a salt it's usually smaller, and in an alloy it also counts how the atoms share the space.", "Our own script averages the atoms' charges, and gives any maximum of the density on a bond between two like atoms of a non-metal or metalloid to those atoms."], "caution": "The crystal's structure or ground state is in some doubt; see the notes after the results.", "structure": {"cell": {"a": 5.468, "c": 21.11}, "sites": [["K", "6c", 0, 0, 0.1425], ["K", "6c", 0, 0, 0.298], ["P", "6c", 0, 0, 0.4452]], "relaxed_in": "r²SCAN+rVV10", "starting_structure": "a calculated one from the Alexandria database"}, "values": {"mean_charges_e": {"K": 0.72, "P": -1.43}, "mean_basin_volumes_Å3": {"K": 23.3, "P": 44.6}}, "ground_state": {"method": "r²SCAN+rVV10", "program": "our DFT code", "energy_above_hull_meV_per_atom": 30, "magnetic_order": "none"}, "notes_on_the_results": {"notes": ["The remaining notes are on the crystal's structure and ground state.", "In r²SCAN+rVV10, a gap as narrow as this crystal's is often half the real one, or less."]}, "run_times": {"this_property": ["Our DFT code, r²SCAN+rVV10 single point with Bader charges (6 atoms, 245 k-points): 18 s on 4 vCPUs (Intel Xeon)."]}}